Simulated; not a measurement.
{"title": "HF turning OH into H₂O, with a second HF as the proton's relay, on hydroxylated anatase TiO₂(001), with 4.7 terminal OH per nm²", "sort": "an anion's removal by an acid", "process": "chemical etching, by neutral molecules or atoms in a vacuum, with no ions, light or solvent", "equation": "*Ti + *OH + HF(g) + HF(g) → *Ti–F + HF(g) + H₂O(g)", "notation": "A star marks an atom that is bound to the rest of the solid, a dot a dangling bond, and (g) one molecule or atom in the gas.", "surface": "hydroxylated anatase TiO₂(001), with 4.7 terminal OH per nm².", "molecules": ["HF, hydrogen fluoride"], "series": [{"series": "A molecule parts over two of the surface's atoms (the etchant: HF; the surface: hydroxylated anatase TiO₂(001), with 4.7 terminal OH per nm²; the atoms to which its halves are drawn: Ti and OH)", "what_changes": "the proton's relay", "here": "HF"}, {"series": "A molecule parts over two of the surface's atoms (the etchant: HF; the proton's relay: HF; the atoms to which its halves are drawn: a cation and OH)", "what_changes": "the surface and its site", "here": "hydroxylated anatase TiO₂(001), with 4.7 terminal OH per nm²; Ti and OH"}], "method": {"slab": "The slab was cut from the bulk crystal, with 4 trilayers, of which the lowest 2 are held. Split water has opened every third row of its Ti–O–Ti bridges, at places that were sought with the learned potential PET-MAD and ranked in r²SCAN+rVV10. Its back has the same ending, which is held too. For this record DFT relaxed all but the 63 held atoms of the slab's 126 (Ti₃₆H₁₂O₇₈), in a periodic cell of 11.33 by 11.33 Å at 90° (1.28 nm²) that is 25 Å high.", "dft": "Plane-wave PAW DFT, with a cutoff of 570 eV (around which the plane waves fade out), a 2×2 mesh of k-points shifted from Γ by 0.5 and 0.5 of a step, Gaussian smearing of 0.01 eV and a dipole correction. Each gas is one molecule in a box, at the same cutoff. Structures were converged on r²SCAN+rVV10's own forces, to 0.03 eV/Å unless a doubt says otherwise, by our optimiser, in which a learned potential only chooses the next point. Each energy is then a single point with a search for lower electronic states, magnetic ones included. The values in HSE06-D3(BJ), rev-vdW-DF2, RPBE and ωB97M-V are such single points on r²SCAN+rVV10's structures, and not those methods' own minima or saddles. RPBE has no dispersion term, so can put a state that dispersion binds, as it does a large adsorbed molecule, far too high.", "search": "Paths were searched with the potential PET-MAD (PET-MAD-S 1.6, learned from r²SCAN without spin), with D3(BJ) added. From 3 choices of reacting atoms it relaxed 179 poses with the bonds half made, tried to climb from 28 of them to saddles, and drove the bonds from 16 other starts, and found 36 paths, repeats included. The choices were of these sorts: over two bonded atoms; over two atoms that aren't bonded. 7 of the lowest paths were then tried in DFT. Each saddle has a negative curvature in DFT, and was followed down on both sides. A lower path, or another reaction altogether, may exist. Any barrier between the gas and the path's start wasn't searched for in DFT. Beside those counts, a second search from 38 new starts, with another learned potential, offered DFT two further paths. The path that is given came from it. The lowest product was also sought by a second search, from new starts.", "zero_point_terms": "They are harmonic, from the vibrations of 18 atoms at and around the reacting bonds, with all the others held.", "warnings": "The optimiser's points go through the program's interface for dynamics, which can warn of a trajectory's energy whenever the search jumps to an unrelated structure. A real change of electronic state at a given structure shows against its single point, and is then listed as a doubt."}, "known_errors": ["This sort of step hasn't been checked against measurements. Where 17 saddles from the same search were set against experiments, mostly for small molecules on silicon and metals, r²SCAN+rVV10's energy from the gas was off by 0.38 eV on average (70% of their mean size), and too low in 16.", "In a random 44 steps with a whole barrier, a harder search from another seed moved that by a mean 0.04 eV (3%), and lowered no highest saddle by over 0.05 eV, but in two it found only a barrier 0.3 or 0.5 eV (5 or 48%) higher. Of eight with a partial or stray path, it lowered one by 1.05 eV (75% of those barriers' mean). Of 11 with no barrier, it gave a saddle in one. ", "Energies are electronic ones, extrapolated to no smearing, with no zero-point, thermal or entropy terms and no spin–orbit coupling. They hold for this slab and coverage, and the slab's size wasn't varied for this case."], "doubts": ["Some of these results are doubtful; see the notes after them."], "reacting_bonds": {"mechanism_searched": "The molecule's F goes to Ti. Its H goes to OH, which leaves as H₂O. The proton goes by way of a second HF, which takes it and gives up one of its own.", "site_and_mechanism": "over two atoms that aren't bonded", "bonds_to_form": ["Ti103–F127", "F129–H128", "O117–H130"], "bonds_to_break": ["F127–H128", "F129–H130"], "bonds_free_to_break_or_stay": ["O117–Ti107"]}, "outcome": "One saddle was found on the path. The step's largest rise is from the path's end to the products apart.", "values": [{"quantity": "barrier", "definition": "The energy of the saddle less that of the adsorbed complex. The path itself starts 0.30 eV above the latter, and no barrier between those two was calculated.", "eV": {"r²SCAN+rVV10": 0.31, "HSE06-D3(BJ)": 0.5, "rev-vdW-DF2": 0.43, "RPBE": 0.8, "ωB97M-V": 0.43}, "agreement": "The slab's 4 methods with dispersion span 0.19 eV, or 61% of r²SCAN+rVV10's value.", "zero_point_term_to_add_eV": {"r²SCAN+rVV10": -0.05}}, {"quantity": "saddle's energy from the gas", "definition": "The energy of the saddle less that of the reactants apart. It's negative where the saddle lies below the gas's level.", "eV": {"r²SCAN+rVV10": -0.99, "HSE06-D3(BJ)": -0.7, "rev-vdW-DF2": -0.77, "RPBE": 0.06, "ωB97M-V": -0.65}, "agreement": "The slab's 4 methods with dispersion agree on the sign, and span 0.34 eV, or 34% of r²SCAN+rVV10's value. RPBE, without dispersion, has the opposite sign to r²SCAN+rVV10.", "zero_point_term_to_add_eV": {"r²SCAN+rVV10": 0.09}}, {"quantity": "reverse barrier, with further reactions", "definition": "The energy of the saddle less that of the path's end. It isn't that of the equation as written, since other bonds have changed too (in the path's end, O115–H120 formed, and O117–H120 parted).", "eV": {"r²SCAN+rVV10": 0.32, "HSE06-D3(BJ)": 0.32, "rev-vdW-DF2": 0.25, "RPBE": 0.19, "ωB97M-V": 0.44}, "agreement": "The slab's 4 methods with dispersion span 0.19 eV, or 59% of r²SCAN+rVV10's value.", "zero_point_term_to_add_eV": {"r²SCAN+rVV10": -0.12}}, {"quantity": "largest rise, with further reactions", "definition": "Each method's own largest rise from one state to a later one, between the reactants and the products, among the states that it calculated. In r²SCAN+rVV10 it's from the path's end to the products apart. It isn't that of the equation as written, since other bonds have changed too (in the path's end, O115–H120 formed, and O117–H120 parted).", "eV": {"r²SCAN+rVV10": 0.93, "HSE06-D3(BJ)": 0.84, "rev-vdW-DF2": 0.83, "RPBE": 0.8, "ωB97M-V": 0.67}, "agreement": "The slab's 4 methods with dispersion span 0.26 eV, or 28% of r²SCAN+rVV10's value.", "zero_point_term_to_add_eV": {"r²SCAN+rVV10": -0.19}}, {"quantity": "adsorption energy", "definition": "The energy of the adsorbed complex less that of the reactants apart. It's negative where the gas binds, before it reacts. Only places near the reacting sites were searched.", "eV": {"HSE06-D3(BJ)": -1.21, "rev-vdW-DF2": -1.2, "RPBE": -0.73, "ωB97M-V": -1.08}, "zero_point_term_to_add_eV": {"r²SCAN+rVV10": 0.14}}, {"quantity": "reaction energy", "definition": "The energy of the products apart less that of the reactants apart. It's negative where the step releases energy. The surface after was relaxed from this path's end, and may not be in its lowest form.", "eV": {"r²SCAN+rVV10": -0.39, "HSE06-D3(BJ)": -0.37, "rev-vdW-DF2": -0.37, "RPBE": -0.54, "ωB97M-V": -0.42}, "agreement": "The slab's 4 methods with dispersion agree on the sign, and span 0.05 eV, or 13% of r²SCAN+rVV10's value. RPBE, without dispersion, has the same sign as r²SCAN+rVV10.", "zero_point_term_to_add_eV": {"r²SCAN+rVV10": 0.02}}, {"quantity": "reaction energy to the lowest product found", "definition": "The same equation's energy, to the lowest product of a separate search over sites and conformers, which a learned potential proposed and DFT relaxed. No path to that product was calculated. This case's series take this value. Its route or site: over two bonded atoms. In it Ti103 is bonded to O110, F127, O97, O93 and O86; F127 is bonded to Ti103.", "eV": {"r²SCAN+rVV10": -0.47, "HSE06-D3(BJ)": -0.42, "rev-vdW-DF2": -0.43, "RPBE": -0.53, "ωB97M-V": -0.46}, "agreement": "The slab's 4 methods with dispersion agree on the sign, and span 0.05 eV, or 11% of r²SCAN+rVV10's value. RPBE, without dispersion, has the same sign as r²SCAN+rVV10."}, {"quantity": "reaction energy before anything leaves, with further reactions", "definition": "The energy of the path's end less that of the reactants apart. It isn't that of the equation as written, since other bonds have changed too (in the path's end, O115–H120 formed, and O117–H120 parted).", "eV": {"r²SCAN+rVV10": -1.32, "HSE06-D3(BJ)": -1.03, "rev-vdW-DF2": -1.02, "RPBE": -0.13, "ωB97M-V": -1.09}, "agreement": "The slab's 4 methods with dispersion agree on the sign, and span 0.30 eV, or 23% of r²SCAN+rVV10's value. RPBE, without dispersion, has the same sign as r²SCAN+rVV10.", "zero_point_term_to_add_eV": {"r²SCAN+rVV10": 0.21}}, {"quantity": "desorption energy of what leaves, with further reactions", "definition": "The energy of the products apart less that of the path's end. It includes the surface's relaxation afterwards, and no barrier to it was searched for. It isn't that of the equation as written, since other bonds have changed too (in the path's end, O115–H120 formed, and O117–H120 parted).", "eV": {"r²SCAN+rVV10": 0.93, "HSE06-D3(BJ)": 0.66, "rev-vdW-DF2": 0.65, "RPBE": -0.41, "ωB97M-V": 0.67}, "agreement": "The slab's 4 methods with dispersion agree on the sign, and span 0.28 eV, or 30% of r²SCAN+rVV10's value. RPBE, without dispersion, has the opposite sign to r²SCAN+rVV10.", "zero_point_term_to_add_eV": {"r²SCAN+rVV10": -0.19}}], "rate_constants": {"about": "log₁₀ of rates in s⁻¹ over one saddle at one site, by harmonic transition-state theory. Each takes its method's energies, and r²SCAN+rVV10's quantum vibrations of the atoms that the zero-point terms cover, with those under 50 cm⁻¹ raised to that. The spread is that of the methods with dispersion. It isn't the whole error, since tunnelling, other paths, anharmonic motion and the other atoms' entropy are left out. None is given where a barrier is too low for the theory, or from a molecule that the method binds by under 3kT. They haven't been checked against measurements, and aren't rates of growth or etching.", "tables": [{"of": "From the adsorbed complex over the saddle. The molecule can desorb instead, so this doesn't rank gases by how readily they react. The products lie above this saddle, so the whole step can be far slower.", "rates": [{"celsius": 25, "log10_per_second": {"r²SCAN+rVV10": 7.4, "HSE06-D3(BJ)": 4.1, "rev-vdW-DF2": 5.3, "RPBE": -0.9, "ωB97M-V": 5.3}, "spread_in_decades": 3.3}, {"celsius": 250, "log10_per_second": {"r²SCAN+rVV10": 9.2, "HSE06-D3(BJ)": 7.3, "rev-vdW-DF2": 8.0, "RPBE": 4.4, "ωB97M-V": 8.0}, "spread_in_decades": 1.9}, {"celsius": 600, "log10_per_second": {"r²SCAN+rVV10": 10.1, "HSE06-D3(BJ)": 9.0, "rev-vdW-DF2": 9.4, "RPBE": 7.3, "ωB97M-V": 9.4}, "spread_in_decades": 1.1}]}]}, "notes": ["In the potential, 4 of the 36 paths that were found reached the product with no saddle.", "DFT's first path began at -1.00 eV from the reactants apart in r²SCAN+rVV10, had no saddle, and left the barrier unknown. It then tried the proposed paths that have saddles. This record gives the second path. The first's reaction energy, with any further reactions, is -0.39 eV."], "states": {"about": "All of these are r²SCAN+rVV10's, unless a key names another method. An atom's number is its place in the cell, and a bonded neighbour is any atom within about 1.3 times the sum of the covalent radii, which at a saddle can be a mere contact. Energies count from the surface before the step, with any arriving gas far away. An imaginary wavenumber is from DFT's curvature along a direction that the optimiser's model gave, so its size is a lower limit. Stiff vibrations are the harmonic ones above 1300 cm⁻¹, of the atoms around the reacting bonds alone. A slab's gap and edges are those of the whole thin slab at its k-points, surface states and underside included, so they aren't the material's own. Those points omit Γ, so they can overstate even the slab's gap, and serve only to compare states. Where a molecule has no bound empty level, its LUMO is a state of its box. The dipole is the whole cell's, and is positive where its positive end is on top.", "in_order": [{"state": "the surface before the step", "is": "a minimum", "lengths_Å": {"O117–Ti107": 1.77}, "stiff_vibrations_per_cm": [2975, 3632], "bonded_neighbours_Å": {"Ti103": "O110 1.80, O115 1.85, O97 1.92, O93 1.94, O86 2.01", "Ti107": "O117 1.77, O114 1.80, O95 1.96, O99 1.98, O88 2.03", "O117": "H120 1.00, Ti107 1.77"}, "bader_charges_e": {"Ti103": 2.32, "Ti107": 2.31, "O117": -1.17}, "gap_eV": {"r²SCAN+rVV10": 3.1, "HSE06-D3(BJ)": 4.25}, "band_edges_from_the_vacuum_eV": {"r²SCAN+rVV10": {"highest_filled": -7.99, "lowest_empty": -4.9}, "HSE06-D3(BJ)": {"highest_filled": -8.79, "lowest_empty": -4.54}}, "dipole_e_Å": 0.01}, {"state": "the first arriving gas", "is": "a molecule of HF", "lengths_Å": {"F127–H128": 0.92}, "stiff_vibrations_per_cm": [4095], "bonded_neighbours_Å": {"F127": "H128 0.92", "H128": "F127 0.92"}, "bader_charges_e": {"F127": -0.72, "H128": 0.72}, "homo_lumo_gap_eV": {"r²SCAN+rVV10": 9.73, "HSE06-D3(BJ)": 10.74}}, {"state": "the second arriving gas", "is": "a molecule of HF", "lengths_Å": {"F129–H130": 0.92}, "stiff_vibrations_per_cm": [4095], "bonded_neighbours_Å": {"F129": "H130 0.92", "H130": "F129 0.92"}, "bader_charges_e": {"F129": -0.72, "H130": 0.72}, "homo_lumo_gap_eV": {"r²SCAN+rVV10": 9.73, "HSE06-D3(BJ)": 10.74}}, {"state": "the adsorbed complex", "is": "a minimum off the path, the lowest that was found with the gas whole, which may lie at another site", "lengths_Å": {"F129–H128": 1.4, "F127–H128": 0.99, "F129–H130": 1.02, "H130–O117": 1.38, "F127–H122": 1.75}, "stiff_vibrations_per_cm": [1426, 2163, 2835, 2881, 3551], "bonded_neighbours_Å": {"O117": "H120 1.01, Ti107 1.83", "H122": "O119 0.98", "F127": "H128 0.99", "H128": "F127 0.99", "F129": "H130 1.02", "H130": "F129 1.02"}, "bader_charges_e": {"O117": -1.21, "H122": 0.65, "F127": -0.78, "H128": 0.75, "F129": -0.75, "H130": 0.72, "sum over the atoms from the gas": -0.05}, "gap_eV": {"r²SCAN+rVV10": 3.1, "HSE06-D3(BJ)": 4.26}, "dipole_e_Å": -0.28}, {"state": "the path's start", "is": "a minimum", "energy_eV": -1.0, "lengths_Å": {"Ti103–F127": 2.83, "F129–H128": 1.89, "O117–H130": 1.39, "F127–H128": 0.94, "F129–H130": 1.02, "O117–Ti107": 1.82}}, {"state": "the saddle", "is": "a saddle", "energy_eV": -0.99, "lengths_Å": {"Ti103–F127": 2.38, "F129–H128": 1.55, "O117–H130": 1.19, "F127–H128": 0.97, "F129–H130": 1.14, "O117–Ti107": 1.86}, "angles_deg": {"H128–F127–Ti103": 116, "F127–H128–F129": 173, "H130–F129–H128": 106, "F129–H130–O117": 169, "Ti107–O117–H130": 130}, "imaginary_wavenumber_per_cm": 89, "stiff_vibrations_per_cm": [1596, 2270, 3151, 3204], "bonded_neighbours_Å": {"Ti103": "O110 1.81, O115 1.86, O97 1.94, O86 2.01, O93 2.02, F127 2.38", "Ti107": "O114 1.77, O117 1.86, O95 1.95, O99 1.97, O88 1.99", "O117": "H120 1.05, H130 1.19, Ti107 1.86", "F127": "H128 0.97, Ti103 2.38", "H128": "F127 0.97", "F129": "H130 1.14", "H130": "F129 1.14, O117 1.19"}, "bader_charges_e": {"Ti103": 2.34, "Ti107": 2.32, "O117": -1.22, "F127": -0.77, "H128": 0.76, "F129": -0.76, "H130": 0.69}, "gap_eV": {"r²SCAN+rVV10": 3.05, "HSE06-D3(BJ)": 4.21}, "dipole_e_Å": -0.22}, {"state": "the path's end", "is": "a minimum", "energy_eV": -1.32, "lengths_Å": {"Ti103–F127": 1.89, "F129–H128": 0.97, "O117–H130": 0.97, "F127–H128": 1.48, "F129–H130": 1.74, "O117–Ti107": 1.83}, "stiff_vibrations_per_cm": [1638, 2914, 3007, 3040, 3591], "bonded_neighbours_Å": {"Ti103": "O110 1.80, O97 1.93, O115 2.04, O86 2.05, O93 2.07, F127 1.89", "Ti107": "O114 1.76, O117 1.83, O95 1.96, O99 1.96, O88 2.03", "O117": "H130 0.97, Ti107 1.83", "F127": "Ti103 1.89", "H128": "F129 0.97", "F129": "H128 0.97", "H130": "O117 0.97"}, "bader_charges_e": {"Ti103": 2.38, "Ti107": 2.33, "O117": -1.2, "F127": -0.71, "H128": 0.76, "F129": -0.78, "H130": 0.65}, "gap_eV": {"r²SCAN+rVV10": 3.08, "HSE06-D3(BJ)": 4.24}, "dipole_e_Å": -0.06, "other_bonds_since_the_reactants": "O115–H120 formed, and O117–H120 parted"}, {"state": "the surface after the step", "is": "a minimum", "lengths_Å": {"Ti103–F127": 1.8}, "stiff_vibrations_per_cm": [3497], "bonded_neighbours_Å": {"Ti103": "O110 1.78, O97 1.93, O93 1.93, O86 1.99, F127 1.80", "Ti107": "O115 1.78, O114 1.80, O95 1.96, O99 1.97, O88 2.03", "F127": "Ti103 1.80"}, "bader_charges_e": {"Ti103": 2.35, "Ti107": 2.31, "F127": -0.67}, "gap_eV": {"r²SCAN+rVV10": 3.09, "HSE06-D3(BJ)": 4.24}, "band_edges_from_the_vacuum_eV": {"r²SCAN+rVV10": {"highest_filled": -7.98, "lowest_empty": -4.89}, "HSE06-D3(BJ)": {"highest_filled": -8.78, "lowest_empty": -4.54}}, "dipole_e_Å": 0.01, "other_bonds_since_the_reactants": "Ti107–O115 formed, and Ti103–O115 parted"}, {"state": "the first leaving gas", "is": "a molecule of HF", "lengths_Å": {"F129–H128": 0.92}, "stiff_vibrations_per_cm": [4091], "bonded_neighbours_Å": {"H128": "F129 0.92", "F129": "H128 0.92"}, "bader_charges_e": {"H128": 0.72, "F129": -0.72}, "homo_lumo_gap_eV": {"r²SCAN+rVV10": 9.74, "HSE06-D3(BJ)": 10.74}}, {"state": "the second leaving gas", "is": "a molecule of H₂O", "lengths_Å": {"O117–H130": 0.96}, "stiff_vibrations_per_cm": [1641, 3812, 3912], "bonded_neighbours_Å": {"O117": "H130 0.96, H120 0.96", "H130": "O117 0.96"}, "bader_charges_e": {"O117": -1.14, "H130": 0.57}, "homo_lumo_gap_eV": {"r²SCAN+rVV10": 7.22, "HSE06-D3(BJ)": 7.97}}]}, "structures": {"about": "Positions in Å of the reacting groups and the atoms that hold them, with the vacuum along +z. The minima and saddles are r²SCAN+rVV10's. The slab is periodic in its plane, so two bonded atoms may be printed a cell apart.", "the path's start": "O86 3.77 5.60 13.57; O88 3.77 1.80 13.56; O93 1.88 6.19 14.94; O95 5.68 1.64 15.08; O97 5.63 5.77 15.11; O99 1.87 1.75 15.11; Ti103 3.76 6.07 15.53; Ti107 3.78 1.43 15.53; O110 3.79 7.77 16.13; O114 3.77 -0.25 16.11; O115 3.11 4.84 16.73; O117 3.86 2.49 17.01; H120 3.48 3.44 16.91; F127 5.27 5.99 17.91; H128 5.59 5.13 18.10; F129 5.67 3.26 18.37; H130 4.91 2.86 17.84", "the saddle": "O86 3.78 5.58 13.61; O88 3.76 1.77 13.55; O93 1.88 6.21 14.95; O95 5.66 1.66 15.09; O97 5.66 5.76 15.09; O99 1.88 1.75 15.12; Ti103 3.79 6.00 15.58; Ti107 3.77 1.39 15.51; O110 3.78 7.73 16.12; O114 3.77 -0.28 16.09; O115 2.98 4.68 16.60; O117 3.82 2.44 17.04; H120 3.36 3.37 16.89; F127 5.03 5.83 17.60; H128 5.31 4.94 17.86; F129 5.59 3.45 18.16; H130 4.75 2.86 17.66", "the path's end": "O86 3.79 5.56 13.61; O88 3.76 1.78 13.56; O93 1.89 6.24 14.96; O95 5.65 1.67 15.10; O97 5.67 5.88 15.05; O99 1.87 1.66 15.12; Ti103 3.83 5.97 15.62; Ti107 3.77 1.36 15.55; O110 3.78 7.71 16.11; O114 3.79 -0.32 16.09; O115 2.78 4.28 16.07; O117 3.80 2.28 17.13; H120 3.16 3.59 16.69; F127 4.57 5.47 17.29; H128 5.31 4.42 18.03; F129 5.63 3.62 18.48; H130 4.50 2.52 17.76"}, "notes_on_the_results": {"doubts": ["The spacing of the opened rows is this cell's, and the slab leaves out the real clean face's reconstruction. One OH in six gives no hydrogen bond.", "By the path's end, O115–H120 formed, and O117–H120 parted too. The equation doesn't show that, and the energies include it."]}, "run_times": ["search for the step's paths with the learned potential PET-MAD and D3(BJ) (130 atoms): 4,150 s on 16 vCPUs (Intel Xeon).", "starts for a second search with the learned potential PET-MAD and D3(BJ) (130 atoms): 381 s on 8 vCPUs (Intel Xeon).", "searches for saddles and their ends with a learned potential, and not DFT (130 atoms): 53 s on one shared H100.", "single points on a second search's paths with the learned potential PET-MAD and D3(BJ) (130 atoms): 553 s on 4 vCPUs (AMD EPYC).", "r²SCAN+rVV10 relaxation, with the learned potential PET-MAD choosing the steps, 28 runs (125 to 130 atoms): 75 to 496 s each on 16 vCPUs (AMD EPYC, Intel Xeon, Intel Xeon 6975P-C).", "r²SCAN+rVV10 single point, with a search for lower electronic states, 33 runs (125 to 130 atoms): 220 to 785 s each on 16 vCPUs (AMD EPYC, Intel Xeon, Intel Xeon 6975P-C).", "r²SCAN+rVV10 relaxation of a molecule in the DFT code, with the learned potential PET-MAD choosing the steps, 5 runs (2 to 3 atoms): 11 to 94 s each on 8 vCPUs (AMD EPYC, Intel Xeon).", "r²SCAN+rVV10 single point of a molecule in the DFT code, with a search for lower electronic states, 5 runs (2 to 3 atoms): 17 to 60 s each on 8 vCPUs (AMD EPYC, Intel Xeon).", "r²SCAN+rVV10 search for saddles and their ends in the DFT code, with the learned potential PET-MAD choosing the steps, 2 runs (130 atoms): 1,772 to 3,068 s each on 16 vCPUs (AMD EPYC, Intel Xeon).", "search for the lowest product with the learned potential PET-MAD and D3(BJ), 2 runs (128 to 130 atoms): 570 to 631 s each on 16 vCPUs (AMD EPYC).", "first guesses at the step's saddles with the learned potential PET-MAD and D3(BJ) (128 atoms): 331 s on 16 vCPUs (Intel Xeon).", "relaxations with a learned potential, and not DFT (125 atoms): 28 s on one shared H100.", "checks of the proposed structures with the learned potential PET-MAD and D3(BJ) (128 atoms): 79 s on 8 vCPUs (AMD EPYC).", "relaxations with the learned potential PET-MAD and D3(BJ) (125 atoms): 110 s on 8 vCPUs (AMD EPYC).", "rev-vdW-DF2 single point, with a search for lower electronic states, 4 runs (125 to 126 atoms): 105 to 734 s each on 16 vCPUs (AMD EPYC, Intel Xeon).", "RPBE single point, with a search for lower electronic states, 4 runs (125 to 126 atoms): 104 to 350 s each on 16 vCPUs (AMD EPYC, Intel Xeon).", "HSE06-D3(BJ) single point, with a search for lower electronic states, 3 runs (125 to 126 atoms): 32 to 33 s each on one H200.", "ωB97M-V single point, with a search for lower electronic states, 3 runs (125 to 126 atoms): 88 to 103 s each on one H200.", "rev-vdW-DF2 single point of a molecule in the DFT code, with a search for lower electronic states, 5 runs (2 to 3 atoms): 9 to 37 s each on 8 vCPUs (AMD EPYC, Intel Xeon).", "RPBE single point of a molecule in the DFT code, with a search for lower electronic states, 5 runs (2 to 3 atoms): 6 to 33 s each on 8 vCPUs (AMD EPYC, Intel Xeon).", "HSE06-D3(BJ) single point of a molecule in the DFT code, with a search for lower electronic states, 5 runs (2 to 3 atoms): 12 to 50 s each on 8 vCPUs (AMD EPYC, Intel Xeon).", "ωB97M-V single point of a molecule in the DFT code, with a search for lower electronic states, 5 runs (2 to 3 atoms): 30 to 171 s each on 8 vCPUs (AMD EPYC, Intel Xeon).", "rev-vdW-DF2 single points on 3 structures in the DFT code, with a search for lower electronic states (130 atoms): 785 s on 16 vCPUs (Intel Xeon).", "RPBE single points on 3 structures in the DFT code, with a search for lower electronic states (130 atoms): 572 s on 16 vCPUs (AMD EPYC).", "HSE06-D3(BJ) single points on 3 structures in the DFT code, with a search for lower electronic states (130 atoms): 90 s on one H200.", "ωB97M-V single points on 3 structures in the DFT code, with a search for lower electronic states (130 atoms): 327 s on one H200.", "r²SCAN+rVV10 force constants by finite differences in the DFT code, 9 runs (125 to 130 atoms): 1,522 to 8,888 s each on 16 vCPUs (AMD EPYC, Intel Xeon).", "r²SCAN+rVV10 force constants by finite differences in the DFT code, 5 runs (2 to 3 atoms): 25 to 162 s each on 8 vCPUs (AMD EPYC, Intel Xeon).", "HSE06-D3(BJ) single point, with a search for lower electronic states (125 atoms): 1,888 s on 16 vCPUs (Intel Xeon).", "a run of the DFT code that needed more memory, 2 runs (125 atoms): 1,179 to 1,449 s each on 16 vCPUs (AMD EPYC, Intel Xeon).", "ωB97M-V single point, with a search for lower electronic states (125 atoms): 101 s on one H100.", "rev-vdW-DF2 single points on 4 structures in the DFT code, with a search for lower electronic states (130 atoms): 728 s on 16 vCPUs (Intel Xeon).", "RPBE single points on 4 structures in the DFT code, with a search for lower electronic states (130 atoms): 2,273 s on 16 vCPUs (Intel Xeon).", "HSE06-D3(BJ) single points on 4 structures in the DFT code, with a search for lower electronic states (130 atoms): 8,083 s on 16 vCPUs (AMD EPYC).", "ωB97M-V single points on 4 structures in the DFT code, with a search for lower electronic states (130 atoms): 410 s on one H100."]}